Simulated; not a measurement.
{"formula": "MnFeB3", "space_group": "Cmcm", "property": "altermagnetism and spin splitting", "method": {"name": "r²SCAN", "program": "dft", "known_error": "Its classing of a given order agreed with a second analysis for all 137 antiferromagnets in our tests, so it is as sure as the calculated order and structure."}, "notes": ["The remaining notes are on the crystal's structure and ground state.", "r²SCAN puts the magnetic metals Cr, Fe and Co too low in energy beside many of their compounds, so one that has been made can seem unstable, most of all where that element is among its competing phases.", "r²SCAN can give a metal moments that are too large, or that the real one lacks, and can choose the wrong order."], "caution": "The crystal's structure or ground state is in some doubt; see the notes after the results.", "values": {"is_altermagnet": false, "largest_spin_moment_within_a_sphere_μB": 2.59}, "structure": {"cell": {"a": 2.939, "b": 18.027, "c": 2.974}, "sites": [["Mn", "4c", 0, 0.0722, 0.25], ["Fe", "4c", 0, 0.7959, 0.25], ["B", "4c", 0, 0.3796, 0.25], ["B", "4c", 0, 0.4756, 0.25], ["B", "4c", 0, 0.6739, 0.25]], "relaxed_in": "r²SCAN", "starting_structure": "a calculated one from the Alexandria database"}, "ground_state": {"method": "r²SCAN", "program": "dft", "energy_above_hull_meV_per_atom": 31, "magnetic_order": "antiferromagnetic"}, "notes_on_the_results": {"notes": ["In the calculated order, spins are opposed in half of the Fe–Fe pairs at 2.67 Å and in none of the Fe–Mn pairs at 2.80 Å. The real crystal's pattern can be another.", "It isn't an altermagnet, since a translation takes one spin's atoms to the other's, which makes the two spins' bands the same at every k-point. None of the orders that were searched is one.", "The remaining notes are on the crystal's structure and ground state.", "In its magnetic order, a distortion shifts atoms by up to 0.03 Å, which is averaged out in the structure that is given."]}}